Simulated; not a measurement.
{"material": "amorphous SiO₂/largely crystalline HfO₂ with an oxide layer of 75% Sm and 25% P", "family": "dipole layers between amorphous silica and largely crystalline hafnia", "design": {"dopant": "Sm", "codopant": "P", "share": 25}, "added_cations_1e14_per_cm2": {"P": 1.81, "Sm": 5.44}, "method": "Learned potentials made this structure. NEP89 quenched the two films, and PET-MAD relaxed them, and then, with every mass set to 25 u, melted the middle of the stack at 5000 K, held it at 3200 K for 4.5 ps, cooled it to 1400 K in 9 ps and then to 100 K, and relaxed it. r²SCAN in our DFT code at 500 eV (PAW, Γ point, dipole correction) then relaxed it for up to 12 steps, towards 0.12 eV/Å. Atoms tagged 0 stayed where the potentials put them, and those tagged 2 moved as one body. The undoped stacks' and crystalline oxides' values were calculated beforehand in our DFT code, with the same PAW files. A threshold shift is the vacuum step of a blank, which is the same stack with a layer of HfO₂, less this stack's. The learned potential is poor for open 4f shells, so it melted Y in place of Sm, and only the DFT relaxation tells the two apart. There Sm is trivalent, with its 4f electrons held in the core, so their levels are left out of the gap. In trials with P alone, no chain of bonds joined the silica to the hafnia in 3 of 16 cells. The shift of such a cell is that of two separate faces with the oxide between them, and not of a bonded gate stack.", "check_against_measurements": "This method missed its check: for six elements, differences between mean shifts were 0.32 V off, where 0.25 was allowed and predicting no change gives 0.44. That supports a large change's direction, and not its size. The other quantities are unchecked. No measured shift was compared for P. No measured shift was compared for Sm.", "limits": "There is no silicon channel, gate metal or fixed charge, and the layer was put at the interface by hand. The potentials have no explicit long-range electrostatics. PET-MAD's energies favour large dipoles more than r²SCAN's do, so it probably exaggerates differences between layers. The slab's free faces can set its gap. The melt's height is fixed by an assumed volume for each oxide, which the added thickness mostly repeats.", "note": "This is one small glass. Its step scatters from glass to glass by 0.6 to 1.2 V, depending on the layer, so only the mean of many is a prediction. A state's shares are as our DFT code divides it among the atoms, and another division would give other shares.", "caution": "Some of these results are doubtful; see the notes after them.", "zero_of_the_shifts": "The blank only adds HfO₂ to HfO₂, which should shift nothing, yet its vacuum step lies 0.26 ± 0.05 V from that of the stack with no layer, for an unknown cause. So the zero of these shifts is unsure by about that much, and those from the blank were mostly more negative than the measured ones.", "threshold_shift_of_all_cells_V": {"mean": -0.531, "standard_error": 0.08, "cells": 126, "mean_from_the_stack_with_no_layer": -0.278}, "r2SCAN": {"vacuum_step_hafnia_less_silica_eV": -0.49, "slab_gap_eV": 3.926, "highest_filled_state_shares": {"Si": 0.04, "O": 0.94, "Hf": 0.0, "Sm": 0.02, "P": 0.0}, "lowest_empty_state_shares": {"Si": 0.0, "O": 0.44, "Hf": 0.54, "Sm": 0.02, "P": 0.0}, "threshold_shift_V": 0.093, "largest_force_left_eV_per_angstrom": 0.103, "dopants": {"P": {"effective_coordination_number": 3.97, "oxygen_bond_angstrom": 1.534, "share_of_its_oxygens_on_Si": 0.25, "share_of_its_oxygens_on_Hf": 0.5}, "Sm": {"effective_coordination_number": 5.25, "oxygen_bond_angstrom": 2.328, "share_of_its_oxygens_on_Si": 0.41, "share_of_its_oxygens_on_Hf": 0.69}}, "Si_O_Si_bridges": 40, "oxygens_on_one_Si": 16, "O_O_bonds": 0}, "structure_from_the_learned_potentials": {"cell_angstrom": [10.5, 10.5, 31.0], "elements": "Si O O Si Si Si Si O O Si Si O Si O O O O O O Si O O Si O O O O Si O Si O Si O O O O O O Si O O O Si O Si O Si Si O Si O Si Si O O Si O O O O O O O Si O Si O O O O O O O O O O Hf O O O O O O Hf Hf O Hf Hf Hf Hf O Hf O O Hf Hf Hf O O O O O O Hf Hf O O O O O O O Hf O O Hf O O O O O Hf O Hf O O O O O O O Hf O Hf O Hf Hf O O O Hf O Hf Hf Sm P P O Sm O Sm O O O O O O O O O Sm O Sm Sm O O", "tags": "1110011111001010100011011001101010001010101110000111001010011011011101011112112112111111121112112111212211211121221112212111221212211211211122111111111111111111111111", "positions_angstrom": [[0.671, 8.424, 14.123], [4.54, 5.098, 10.563], [1.478, 8.552, 10.541], [3.596, 3.694, 6.865], [5.059, 10.08, 8.685], [9.23, 3.612, 12.117], [9.914, 1.982, 14.321], [8.199, 7.998, 16.969], [2.871, 10.075, 12.103], [3.509, 8.318, 15.023], [6.963, 6.134, 8.452], [6.933, 4.547, 8.743], [10.473, 9.021, 11.052], [4.485, 0.013, 5.474], [3.564, 5.585, 12.99], [4.47, 0.942, 7.989], [2.158, 9.012, 14.498], [0.477, 1.61, 8.132], [4.698, 9.013, 7.537], [1.615, 8.083, 7.324], [9.528, 2.161, 12.771], [10.249, 5.803, 9.592], [4.222, 6.594, 6.818], [0.145, 4.294, 11.746], [8.265, 3.598, 10.865], [10.227, 4.294, 7.474], [6.672, 10.283, 8.851], [5.926, 9.143, 13.53], [0.464, 0.79, 14.602], [5.058, 1.201, 6.472], [3.107, 0.885, 16.672], [3.952, 9.093, 6.073], [10.116, 10.301, 10.035], [4.401, 7.62, 5.537], [2.312, 8.982, 6.115], [0.42, 6.954, 7.251], [5.517, 0.184, 13.446], [8.428, 6.353, 7.75], [4.371, 3.567, 9.987], [5.656, 6.439, 7.56], [3.822, 7.593, 11.227], [4.059, 3.789, 8.412], [3.031, 8.989, 10.961], [3.406, 2.667, 10.852], [7.257, 3.27, 9.654], [4.502, 2.638, 6.021], [7.608, 0.792, 7.952], [0.862, 3.185, 7.949], [8.03, 2.126, 8.824], [7.568, 7.568, 11.239], [10.187, 8.787, 15.375], [0.839, 4.906, 10.393], [9.959, 5.845, 7.99], [2.048, 3.235, 6.849], [9.099, 8.075, 10.967], [10.395, 0.1, 8.386], [6.943, 7.095, 9.803], [1.39, 3.783, 9.376], [3.802, 5.15, 6.216], [4.134, 9.748, 9.954], [6.618, 9.872, 17.202], [8.996, 0.065, 7.523], [6.834, 8.852, 14.902], [3.544, 6.02, 11.449], [0.916, 9.347, 8.125], [6.708, 8.378, 16.472], [5.827, 2.782, 10.204], [6.719, 8.618, 12.173], [6.688, 1.162, 6.636], [2.019, 5.801, 10.933], [2.917, 7.122, 7.733], [4.615, 8.196, 13.86], [3.661, 10.173, 21.451], [9.502, 9.76, 18.628], [1.209, 0.963, 20.979], [6.784, 0.33, 25.526], [0.808, 5.361, 19.352], [8.58, 1.624, 17.908], [8.714, 6.107, 23.885], [1.436, 3.911, 20.795], [5.771, 7.138, 16.975], [9.978, 4.066, 23.144], [0.246, 3.301, 15.027], [8.159, 4.458, 20.054], [9.326, 8.047, 19.773], [2.62, 9.278, 18.584], [8.686, 0.906, 19.774], [5.56, 6.676, 20.828], [0.296, 2.426, 22.083], [5.312, 5.907, 24.395], [9.126, 7.612, 21.836], [5.62, 2.546, 22.699], [2.476, 6.73, 19.262], [3.625, 9.498, 24.353], [5.538, 10.06, 20.789], [10.358, 5.978, 22.665], [7.651, 7.685, 23.179], [6.698, 1.06, 19.98], [4.209, 9.099, 16.318], [0.755, 6.762, 14.281], [6.697, 4.908, 25.369], [9.843, 5.598, 20.737], [0.417, 7.608, 23.649], [5.544, 9.949, 24.335], [2.606, 8.428, 20.386], [6.389, 8.482, 21.636], [7.458, 2.773, 23.436], [6.284, 6.134, 22.641], [0.664, 8.399, 20.776], [3.589, 7.56, 21.978], [2.036, 2.57, 23.27], [4.81, 8.238, 19.59], [2.789, 0.642, 23.098], [6.11, 7.977, 24.505], [8.412, 6.704, 14.336], [3.795, 7.531, 17.715], [6.782, 4.137, 18.64], [6.43, 0.362, 22.718], [4.67, 4.194, 23.372], [8.498, 4.725, 16.398], [3.558, 6.638, 24.897], [3.03, 4.261, 22.026], [4.306, 5.113, 20.706], [1.915, 1.862, 15.484], [8.593, 9.364, 23.796], [9.937, 0.898, 23.24], [9.208, 2.574, 20.745], [8.949, 2.494, 25.475], [8.894, 9.874, 21.001], [1.885, 5.733, 22.863], [4.505, 1.384, 23.922], [5.394, 2.806, 19.447], [5.598, 2.468, 17.214], [8.226, 1.022, 24.356], [4.228, 2.432, 21.22], [10.192, 9.389, 22.565], [8.351, 4.149, 24.57], [1.644, 4.804, 17.552], [10.281, 6.896, 18.426], [9.756, 4.143, 18.69], [2.508, 7.766, 23.653], [1.503, 9.697, 23.401], [9.554, 3.073, 16.971], [5.0, 0.608, 17.119], [9.684, 6.68, 16.115], [3.076, 4.237, 17.488], [7.637, 5.661, 13.593], [8.722, 1.76, 15.388], [2.141, 4.962, 14.273], [0.8, 1.969, 17.334], [2.172, 1.002, 18.862], [0.151, 9.044, 12.7], [3.311, 3.175, 18.587], [8.544, 4.392, 13.37], [4.176, 5.304, 17.66], [4.504, 0.758, 19.03], [6.404, 5.19, 14.333], [3.139, 3.702, 16.047], [3.09, 6.94, 15.84], [7.407, 6.156, 12.127], [6.315, 4.74, 16.554], [6.61, 3.507, 21.024], [3.888, 1.348, 12.438], [8.978, 10.212, 16.538], [2.726, 2.559, 13.84], [7.414, 6.428, 19.991]]}, "structure_after_r2SCAN": {"cell_angstrom": [10.5, 10.5, 31.0], "elements": "Si O O Si Si Si Si O O Si Si O Si O O O O O O Si O O Si O O O O Si O Si O Si O O O O O O Si O O O Si O Si O Si Si O Si O Si Si O O Si O O O O O O O Si O Si O O O O O O O O O O Hf O O O O O O Hf Hf O Hf Hf Hf Hf O Hf O O Hf Hf Hf O O O O O O Hf Hf O O O O O O O Hf O O Hf O O O O O Hf O Hf O O O O O O O Hf O Hf O Hf Hf O O O Hf O Hf Hf Sm P P O Sm O Sm O O O O O O O O O Sm O Sm Sm O O", "tags": "1110011111001010100011011001101010001010101110000111001010011011011101011112112112111111121112112111212211211121221112212111221212211211211122111111111111111111111111", "positions_angstrom": [[0.786, 8.488, 14.018], [4.686, 5.245, 10.424], [1.524, 8.596, 10.526], [3.596, 3.694, 6.865], [5.059, 10.08, 8.685], [9.344, 3.656, 12.06], [9.973, 2.075, 14.26], [8.336, 8.043, 16.96], [2.895, 10.155, 12.087], [3.622, 8.388, 14.936], [6.963, 6.134, 8.452], [6.933, 4.547, 8.743], [10.52, 9.074, 11.018], [4.485, 0.013, 5.474], [3.782, 5.637, 12.884], [4.47, 0.942, 7.989], [2.279, 9.073, 14.379], [0.477, 1.61, 8.132], [4.698, 9.013, 7.537], [1.615, 8.083, 7.324], [9.673, 2.201, 12.685], [10.313, 5.842, 9.58], [4.222, 6.594, 6.818], [0.25, 4.384, 11.741], [8.372, 3.63, 10.809], [10.227, 4.294, 7.474], [6.672, 10.283, 8.851], [6.102, 9.184, 13.51], [0.461, 0.85, 14.652], [5.058, 1.201, 6.472], [3.204, 0.956, 16.593], [3.952, 9.093, 6.073], [10.146, 10.356, 10.027], [4.401, 7.62, 5.537], [2.312, 8.982, 6.115], [0.42, 6.954, 7.251], [5.732, 0.229, 13.406], [8.428, 6.353, 7.75], [4.435, 3.685, 9.975], [5.656, 6.439, 7.56], [3.88, 7.682, 11.202], [4.059, 3.789, 8.412], [3.058, 9.056, 10.963], [3.415, 2.929, 10.902], [7.295, 3.286, 9.663], [4.502, 2.638, 6.021], [7.608, 0.792, 7.952], [0.862, 3.185, 7.949], [8.03, 2.126, 8.824], [7.664, 7.595, 11.175], [10.344, 8.805, 15.3], [0.926, 4.958, 10.365], [9.959, 5.845, 7.99], [2.048, 3.235, 6.849], [9.186, 8.102, 10.889], [10.395, 0.1, 8.386], [6.977, 7.144, 9.762], [1.39, 3.783, 9.376], [3.802, 5.15, 6.216], [4.156, 9.823, 9.969], [6.701, 9.901, 17.203], [8.996, 0.065, 7.523], [7.005, 8.921, 14.89], [3.675, 6.096, 11.362], [0.916, 9.347, 8.125], [6.851, 8.425, 16.459], [5.858, 2.832, 10.253], [6.863, 8.633, 12.148], [6.688, 1.162, 6.636], [2.144, 5.829, 10.868], [2.917, 7.122, 7.733], [4.771, 8.263, 13.814], [3.762, 10.286, 21.352], [9.664, 9.916, 18.552], [1.326, 1.05, 21.03], [6.872, 0.465, 25.435], [0.912, 5.461, 19.286], [8.65, 1.76, 17.818], [8.802, 6.242, 23.795], [1.547, 3.997, 20.697], [5.862, 7.215, 16.901], [10.066, 4.201, 23.054], [0.323, 3.377, 14.944], [8.252, 4.574, 19.944], [9.457, 8.197, 19.679], [2.732, 9.354, 18.494], [8.788, 1.031, 19.673], [5.667, 6.786, 20.742], [0.381, 2.565, 22.026], [5.4, 6.042, 24.304], [9.217, 7.742, 21.735], [5.704, 2.684, 22.614], [2.566, 6.819, 19.203], [3.712, 9.633, 24.263], [5.637, 10.18, 20.702], [10.439, 6.121, 22.58], [7.738, 7.82, 23.089], [6.811, 1.18, 19.911], [4.287, 9.184, 16.231], [0.869, 6.84, 14.082], [6.784, 5.043, 25.278], [9.946, 5.701, 20.655], [0.504, 7.743, 23.559], [5.632, 10.084, 24.244], [2.717, 8.519, 20.299], [6.495, 8.6, 21.533], [7.546, 2.908, 23.345], [6.379, 6.258, 22.554], [0.778, 8.554, 20.698], [3.703, 7.681, 21.905], [2.124, 2.705, 23.18], [4.906, 8.329, 19.494], [2.876, 0.777, 23.007], [6.198, 8.112, 24.415], [8.495, 6.75, 14.251], [3.893, 7.623, 17.636], [6.894, 4.19, 18.536], [6.517, 0.497, 22.627], [4.758, 4.329, 23.281], [8.552, 4.774, 16.268], [3.646, 6.773, 24.807], [3.116, 4.395, 21.951], [4.392, 5.242, 20.64], [1.988, 1.923, 15.453], [8.681, 9.499, 23.706], [10.025, 1.033, 23.15], [9.345, 2.694, 20.616], [9.037, 2.629, 25.384], [8.991, 10.013, 20.913], [1.973, 5.868, 22.772], [4.592, 1.519, 23.831], [5.519, 2.883, 19.365], [5.688, 2.502, 17.115], [8.314, 1.158, 24.265], [4.325, 2.55, 21.125], [10.289, 9.533, 22.479], [8.438, 4.284, 24.48], [1.723, 4.902, 17.456], [10.438, 7.041, 18.395], [9.839, 4.321, 18.556], [2.596, 7.9, 23.562], [1.591, 9.832, 23.311], [9.625, 3.178, 16.887], [5.09, 0.644, 17.057], [9.869, 6.679, 16.079], [3.159, 4.34, 17.413], [7.754, 5.7, 13.491], [8.73, 1.924, 15.269], [2.231, 4.998, 14.112], [0.888, 2.108, 17.277], [2.259, 1.127, 18.875], [0.188, 9.162, 12.651], [3.418, 3.291, 18.512], [8.654, 4.42, 13.314], [4.235, 5.421, 17.593], [4.625, 0.842, 18.962], [6.474, 5.233, 14.136], [3.249, 3.777, 15.987], [3.189, 7.017, 15.745], [7.579, 6.162, 12.008], [6.32, 4.74, 16.386], [6.718, 3.621, 20.934], [4.065, 1.426, 12.357], [9.106, 10.319, 16.378], [2.81, 2.574, 13.806], [7.499, 6.514, 19.896]]}, "notes_on_the_results": {"known_limit": "Where our DFT code holds a lanthanide's 4f shell in the core, it uses pslibrary's PAW files with an added f projector. That projector was set by agreement with VASP, so a repeat in VASP isn't wholly independent. "}, "run_times": ["melt and quench of 2 cells with the learned potential PET-MAD, 64 runs (166 atoms): 2,978 to 6,451 s each on 4 vCPUs (AMD EPYC, Intel Xeon).", "r²SCAN relaxation in our DFT code, 128 runs (166 atoms): 169 to 1,270 s each on 16 vCPUs (AMD EPYC, Intel Xeon).", "HSE06 single point in our DFT code, 3 runs (166 atoms): 434 to 578 s each on 16 vCPUs (AMD EPYC)."]}